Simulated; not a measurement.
{"formula": "Ag2Mn3V3O12", "space_group": "C2/c", "property": "dielectric response", "method": {"name": "r²SCAN+U (U = 1.7 eV on Mn and 1 eV on V) finite displacements for the vibrations and the Born charges, by forces and Berry phases, and HSE06 perturbation theory for the electronic permittivity, at 0 K, in its magnetic order and averaged over that order's domains", "program": "dft", "known_error": "In our tests of this method on magnetic insulators in which HSE06 gave a value, most of them with a U, the electronic permittivity was typically 5% from the measured one (12 crystals, whose mean errors reached 10%), and the static one typically 7% (15, many measured at room temperature, whose mean errors reached 21%)."}, "notes": ["Perturbation theory here doesn't take r²SCAN with spin, so the electronic permittivity is HSE06's, on the same structure.", "The indices and the reflectance, at normal incidence, hold well below the gap and above the vibrations, and the polarisability is by Clausius and Mossotti's relation. A single permittivity is a mean over directions, and the single index and the reflectance follow from the mean electronic permittivity. The principal indices are listed lowest first, and the birefringence is their spread.", "Tensors have x along a and y in the plane of a and b, and a Born tensor is that of the atom at its site's listed position, with a row for each direction of the field. An element's sites are numbered in the structure's order.", "The listed frequencies are harmonic, at Γ and transverse, with each degenerate set given once. Stability away from Γ wasn't calculated.", "The remaining notes are on the crystal's structure and ground state.", "In our tests on oxides of divalent Mn or Ni, the gap in r²SCAN with a U was mostly too narrow, by up to 1.8 eV.", "r²SCAN+U can choose the wrong magnetic order, or give one to a crystal that really has none."], "caution": "Some of these results are doubtful; see the notes after them.", "values": {"static_permittivity": 12.6, "electronic_permittivity": 5.05, "ionic_permittivity": 7.51, "refractive_index": 2.25, "principal_refractive_indices": [2.179, 2.236, 2.326], "birefringence": 0.146, "reflectance_below_the_gap": 0.148, "electronic_polarisability_Å3_per_formula_unit": 33.9, "static_permittivity_tensor": [[12.6, 0, 0.5], [0, 12.4, 0], [0.5, 0, 12.6]], "electronic_permittivity_tensor": [[5.15, 0, 0.2], [0, 4.75, 0], [0.2, 0, 5.25]], "born_charges_e": [{"site": "Ag1", "mean": 1.29, "tensor": [[1.22, -0.05, -0.17], [0.13, 1.28, -0.05], [0.06, -0.18, 1.38]]}, {"site": "Ag2", "mean": 1.43, "tensor": [[1.79, 0, 0.23], [0, 1.1, 0], [0.06, 0, 1.41]]}, {"site": "Mn1", "mean": 2.7, "tensor": [[3.25, 0, -0.08], [0, 2.16, 0], [0.12, 0, 2.68]]}, {"site": "Mn2", "mean": 3.07, "tensor": [[3.13, 0.58, 0.28], [-0.31, 2.55, -0.3], [0.18, -0.21, 3.53]]}, {"site": "V1", "mean": 3.57, "tensor": [[4.05, 0, 1.25], [0, 2.59, 0], [0.42, 0, 4.06]]}, {"site": "V2", "mean": 4.42, "tensor": [[4.09, -0.47, -0.18], [-0.22, 4.65, -0.17], [0.16, -0.37, 4.51]]}, {"site": "O1", "mean": -1.89, "tensor": [[-1.82, -0.7, -0.85], [0.21, -1.05, -0.37], [0.15, -0.79, -2.79]]}, {"site": "O2", "mean": -1.65, "tensor": [[-2.59, 0.96, -0.24], [-0.16, -1.23, -0.27], [-1.12, 0.38, -1.14]]}, {"site": "O3", "mean": -1.82, "tensor": [[-3.42, -0.11, -0.57], [-0.24, -1.01, -0.15], [-0.75, -0.03, -1.04]]}, {"site": "O4", "mean": -2.24, "tensor": [[-1.8, -1.15, -0.16], [-1.12, -3.81, -0.31], [-0.08, -0.45, -1.12]]}, {"site": "O5", "mean": -2.28, "tensor": [[-1.45, -0.13, 0.47], [0.19, -1.76, -1.61], [0.05, -1.12, -3.64]]}, {"site": "O6", "mean": -2.09, "tensor": [[-1.29, -0.77, 0.61], [-0.72, -1.91, 1.9], [1.07, 1.47, -3.08]]}], "infrared_active_frequencies_cm-1": [40, 45, 47, 65, 74, 84, 86, 92, 103, 108, 115, 133, 143, 149, 155, 162, 163, 167, 179, 186, 192, 198, 199, 204, 218, 222, 237, 252, 253, 263, 288, 308, 315, 318, 325, 345, 347, 351, 356, 361, 364, 373, 376, 384, 385, 401, 453, 475, 688, 706, 706, 711, 738, 746, 747, 785, 786, 801, 818, 861], "permittivity_that_each_adds": [0.01, 0.55, 0.43, 0.01, 0.08, 0.06, 0.04, 0.17, 0.08, 0.0, 0.1, 0.01, 0.09, 0.18, 0.02, 0.0, 0.22, 0.0, 0.09, 0.55, 0.14, 0.04, 0.09, 0.5, 0.57, 0.17, 0.13, 0.11, 0.01, 0.04, 0.26, 0.04, 0.02, 0.21, 0.03, 0.16, 0.01, 0.01, 0.11, 0.05, 0.0, 0.0, 0.17, 0.01, 0.03, 0.03, 0.1, 0.01, 0.35, 0.01, 0.11, 0.46, 0.18, 0.46, 0.1, 0.0, 0.04, 0.0, 0.06, 0.0], "other_optical_frequencies_cm-1": [39, 73, 80, 99, 110, 113, 116, 126, 132, 144, 150, 154, 154, 161, 178, 190, 192, 198, 203, 209, 217, 222, 230, 249, 252, 259, 275, 291, 302, 322, 325, 336, 340, 343, 352, 365, 365, 374, 382, 396, 399, 410, 443, 453, 461, 715, 715, 742, 754, 775, 777, 779, 801, 813, 818, 830, 873], "highest_polar_longitudinal_frequency_cm-1": 889}, "structure": {"cell": {"a": 11.863, "b": 13.162, "c": 6.831, "beta": 111.93}, "sites": [["Ag", "4a", 0, 0, 0], ["Ag", "4e", 0, 0.4967, 0.25], ["Mn", "4e", 0, 0.7703, 0.25], ["Mn", "8f", 0.209, 0.3394, 0.6197], ["V", "4e", 0, 0.2066, 0.25], ["V", "8f", 0.2279, 0.3883, 0.1209], ["O", "8f", 0.0411, 0.2781, 0.4817], ["O", "8f", 0.1146, 0.1271, 0.2525], ["O", "8f", 0.1216, 0.099, 0.8233], ["O", "8f", 0.1575, 0.4951, 0.6019], ["O", "8f", 0.1613, 0.3262, 0.8806], ["O", "8f", 0.2154, 0.3183, 0.3272]], "relaxed_in": "r²SCAN+U (U = 1.7 eV on Mn and 1 eV on V)", "starting_structure": "a calculated one from the Materials Project"}, "ground_state": {"method": "r²SCAN+U", "program": "dft", "energy_above_hull_meV_per_atom": 2, "magnetic_order": "ferromagnetic"}, "notes_on_the_results": {"notes": ["Of the 7.51 that the ions add to the mean permittivity, 0.57 comes from the vibration at 218 cm⁻¹ (kinetic energy 45% Mn, 36% O and 17% V). The lowest vibration that adds 0.1 or more is at 45 cm⁻¹ (88% Ag), and adds 0.55. The polar vibrations' mean frequency, weighted by what each adds and taken over inverse squares, is 110 cm⁻¹.", "The lowest optical vibration's kinetic energy is 99% Ag, and the highest one's 75% O and 24% V.", "Where the gap without exact exchange is narrow or closed, as it is here, HSE06's electronic permittivity can be far off.", "Whether it has a gap depends on its magnetic state, since it is a metal in at least one other that was tried.", "The structure's symmetry forbids piezoelectricity.", "For comparison, the crystal was relaxed again and calculated wholly in PBEsol, with a U of 3.9 eV on Mn and 2.4 eV on V. Its volume there is 0.5% smaller. Its gap on the k-mesh is then 0.24 eV. That gives a mean electronic permittivity of 7.94 and a static one of 15.8, with the lowest vibration at 37 cm⁻¹. That relaxation, and any run in PBEsol with phonons or Berry phases, count in this record's times, but not in its values.", "The remaining notes are on the crystal's structure and ground state.", "A distortion to a lower symmetry shifts atoms by up to 0.08 Å, which is averaged out in the structure that is given."]}, "run_times": {"this_property": ["r²SCAN+U finite-difference Γ-point phonons with their ground state (40 atoms, 90 k-points, spin-polarised): 3.1 h on 16 vCPUs (Intel Xeon).", "r²SCAN+U single point with Berry-phase polarisation, 121 runs (40 atoms, 150 k-points, spin-polarised): 2.0 to 9.6 min each on 16 vCPUs, summing to 11 h.", "HSE06 single point (40 atoms, 18 k-points, spin-polarised): 21 min on 16 vCPUs (Intel Xeon).", "HSE06 DFPT permittivity and Born charges with their ground state (40 atoms, 18 k-points, further k-points of its own for the field's response, spin-polarised): 41 min on 32 vCPUs (Intel Xeon).", "PBEsol+U single point, 3 runs (40 atoms, spin-polarised): from 14 s (24 k-points) to 44 s (96 k-points) on 16 vCPUs (AMD EPYC), summing to 77 s.", "PBEsol+U search for the lowest filling of the orbitals (40 atoms, 9 k-points, spin-polarised, light settings): 10 min on 4 vCPUs (Intel Xeon).", "PBEsol+U relaxation, 2 runs (40 atoms, spin-polarised): 76 s (45 k-points, 11 steps) and 2.6 min (90 k-points, 2 steps) on 16 vCPUs.", "PBEsol+U single point with band energies, 3 runs (40 atoms, 90 k-points, spin-polarised): from 54 s (bands at 31 k-points) to 5.3 min (bands at 96 k-points) on 16 vCPUs, summing to 7.5 min.", "PBEsol+U DFPT Γ-point phonons, permittivity and Born charges with their ground state (40 atoms, 90 k-points, further k-points of its own for the field's response, spin-polarised): 27 min on 16 vCPUs (AMD EPYC).", "Together these used 266 vCPU-hours."]}}